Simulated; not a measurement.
{"formula": "Ta2PdS6", "space_group": "C2/m", "property": "band gap", "method": {"name": "HSE06, without phonons or spin–orbit coupling, but for the values that name the coupling", "program": "dft", "known_error": "In our tests on nine compounds of Pd, Pt or Ir without moments, none an oxide, fluoride or chloride, HSE06 missed the measured gap by 0.3 eV on average, either way."}, "notes": ["HSE06's band edges were sought on its k-mesh, at points where the ground state's bands lie at or near their edges, and where its own levels pointed to a narrower gap. So a place that symmetry doesn't fix is usually taken from those bands, and is only rough.", "The change that spin–orbit coupling makes to the gap is from HSE06 made self-consistent with it.", "Coordinates of k are in the reciprocal axes of the conventional cell."], "caution": "The crystal's structure or ground state is in some doubt; see the notes after the results.", "values": {"band_gap_eV": 0.31, "gap_type": "indirect", "valence_top_at": "zone-boundary point k = (0, 0, 0.5)", "conduction_bottom_at": "near k = (0.28, 0.48, 0.29)", "least_direct_gap_eV": 0.66, "least_direct_gap_at": "near k = (0.52, 0, −0.04)", "band_gap_with_spin_orbit_eV": 0.31, "least_direct_gap_with_spin_orbit_eV": 0.67}, "measured": ["Measured on Ta2PdS6 (C2/m): band gap 0.82 eV (nanostructure, 3 layers)."], "structure": {"cell": {"a": 11.893, "b": 3.279, "c": 9.992, "beta": 115.71}, "sites": [["Pd", "2a", 0, 0, 0], ["Ta", "4i", 0.3151, 0, 0.7059], ["S", "4i", 0.0128, 0, 0.241], ["S", "4i", 0.2172, 0, 0.1277], ["S", "4i", 0.3397, 0, 0.4592]], "relaxed_in": "r²SCAN+rVV10", "starting_structure": "a measured one from the Crystallography Open Database"}, "ground_state": {"method": "r²SCAN+rVV10", "program": "dft", "energy_above_hull_meV_per_atom": 0, "band_gap_eV": 0.0, "band_gap_with_spin_orbit_eV": 0.0, "magnetic_order": "none"}, "notes_on_the_results": {"notes": ["The remaining notes are on the crystal's structure and ground state.", "The ground state's bands, in r²SCAN+rVV10, touch or overlap only slightly, and that functional can close a real gap."]}, "run_times": {"this_property": ["HSE06 single point with band energies, 6 runs (9 atoms): from 32 s (54 k-points, bands at 5 k-points) to 3.4 min (108 k-points, bands at 6 k-points) on 16 vCPUs, summing to 14 min.", "HSE06 single point, 2 runs (9 atoms): 23 s (54 k-points) and 87 s (108 k-points) on 16 vCPUs.", "HSE06+SOC single point with band energies, 3 runs (9 atoms, 54 k-points): from 5.9 min (bands at 2 k-points) to 8.9 min (bands at 10 k-points) on 16 vCPUs, summing to 22 min.", "Together these used 10 vCPU-hours."]}}